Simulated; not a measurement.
{"formula": "Tb6FeBi2", "space_group": "P-62m", "property": "magnetic moments under pressure", "method": {"name": "r²SCAN+rVV10, from cells of slightly less and more volume with the shape and atoms relaxed, at 0 K", "program": "our DFT code", "known_error": "In our tests of r²SCAN on three strongly magnetic metals, the net moment's fall with pressure was within 12% of the measured one in two of them, but three times too small in YFe₂, and in 29 crystals whose d ln m/d ln V was 1 or more, another meta-GGA found no magnetic order in half, and typically differed by a factor of two in the rest; none of those tests used our PAW files with 4f in the core."}, "notes": ["Those differ slightly, which adds to the error of any difference between the runs, and can by itself fail a check.", "The values leave out spin–orbit coupling.", "The remaining notes are on the crystal's structure and ground state.", "Tb is calculated as trivalent, with its 4f electrons held in the core, so their moment and levels are left out. Its PAW file is pslibrary's, regenerated with an added f projector that was set by agreement with VASP.", "r²SCAN puts the magnetic metals Cr, Fe and Co too low in energy beside many of their compounds, so one that has been made can seem unstable, most of all where that element is among its competing phases.", "r²SCAN+rVV10 can give a metal moments that are too large, or that the real one lacks, and can choose the wrong order."], "caution": "The crystal's structure or ground state is in some doubt; see the notes after the results.", "structure": {"cell": {"a": 8.334, "c": 4.172}, "sites": [["Tb", "3f", 0.4, 0, 0], ["Tb", "3g", 0.7654, 0, 0.5], ["Fe", "1a", 0, 0, 0], ["Bi", "2d", "1/3", "2/3", 0.5]], "relaxed_in": "r²SCAN+rVV10", "starting_structure": "a calculated one from the Materials Project"}, "values": {"log_moment_slope_with_log_volume": 0.78, "hydrostatic_bulk_modulus_GPa": 59.2}, "ground_state": {"method": "r²SCAN+rVV10", "program": "our DFT code", "energy_above_hull_meV_per_atom": 19, "magnetic_order_without_4f_moments": "antiferromagnetic", "kind_of_order_is_decided_in_this_method": false}, "notes_on_the_results": {"notes": ["With 2% less and more volume (steps of 0.02 in ln V), and the shape and atoms relaxed, in the same magnetic order, the pressure changes by +1.23 and −1.14 GPa, which is a bulk modulus of 59.2 GPa. Each 1% of volume changes a by 0.29% and c by 0.42%.", "The integral of the spin density's size, which is 0.67 μB per atom, changes by −1.62% when squeezed and by +1.51% when stretched, so d ln m/d ln V is 0.78.", "The remaining notes are on the crystal's structure and ground state.", "The magnetic order is undecided, since the lowest states are too close to rank with confidence.", "In its magnetic order, a distortion shifts atoms by up to 0.07 Å, which is averaged out in the structure that is given.", "Its lanthanide's own metal may have a lower magnetic order or stacking than we have counted, which could raise the energy above the hull slightly."]}, "run_times": {"this_property": ["Our DFT code, r²SCAN+rVV10 relaxation in a fixed cell, 6 runs (36 atoms, 84 k-points, spin-polarised): from 8.1 min (3 steps) to 13 min (4 steps) on 16 vCPUs (AMD EPYC), summing to 64 min.", "Our DFT code, r²SCAN+rVV10 relaxation in a fixed cell, 2 runs (36 atoms, 84 k-points, spin-polarised): 32 min (5 steps) and 37 min (6 steps) on 16 vCPUs (AMD EPYC).", "Together these used 36 vCPU-hours."]}}